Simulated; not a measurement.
{"formula": "SrZnO2", "space_group": "Pnma", "property": "point defect", "of": {"defect": "Zn vacancy"}, "method": {"name": "r²SCAN supercell at one k-point, searched from several starting structures in PBEsol, corrected for its size, and set against HSE06's band edges", "program": "VASP 6.6.1, with our DFT code for the band edges and the permittivity, and pydefect 0.10.1 for the correction"}, "notes": ["Charges from +2 to −2 were calculated, in a supercell of 96 atoms whose images lie 11.6 Å apart. There, at one mean-value k-point, away from Γ, VASP relaxed 35 defect structures with PBEsol, and then, with r²SCAN, the best at each charge that the defect held. A relaxation stops, often at its first step in the second functional, once it is predicted to gain under 4 meV more in the first or 8 meV in the second, and that gain is counted. One that runs out of steps may have up to 50 meV left. The size correction (after Kumagai and Oba) uses a static permittivity of 12.0 to 15.2 by axis.", "Only the nearest neighbours are listed, so longer bonds may be left out.", "The remaining notes are on the crystal's structure and ground state.", "The gap in r²SCAN is typically 20 to 30% too narrow, by our tests."], "caution": "Some of these results are doubtful; see the notes after them.", "structure": {"cell": {"a": 5.818, "b": 3.337, "c": 11.331}, "sites": [["Sr", "4c", 0.1924, 0.25, 0.131], ["Zn", "4c", 0.2934, 0.25, 0.8688], ["O", "4c", 0.0489, 0.25, 0.7418], ["O", "4c", 0.2619, 0.25, 0.4585]], "relaxed_in": "r²SCAN", "starting_structure": "a measured one from the Crystallography Open Database"}, "values": {"stable_charges": null, "transition_levels": null, "formation_energy_with_fermi_level_at_valence_band_top_eV": null, "formation_energy_with_fermi_level_in_mid_gap_eV": null}, "ground_state": {"method": "r²SCAN", "program": "our DFT code", "energy_above_hull_meV_per_atom": 0, "magnetic_order": "none"}, "notes_on_the_results": {"notes": ["The band edges are HSE06's, by our DFT code, 3.8 eV apart. Aligned by the mean electrostatic potential, HSE06's valence-band top lies 0.82 eV below r²SCAN's, and its conduction-band bottom 0.24 eV above r²SCAN's, whose gap is 2.78 eV with the supercell's settings. Unless it is said below, a deep level stays put while those edges move, so its depth changes by that edge's shift.", "The defect's levels aren't settled, since at a charge of 0 a run didn't finish or didn't settle.", "The study goes on without counting those runs of the defect, so none of the numbers below is settled. As the Fermi level rises through the gap, the defect's charge goes from +1 to −1, then −2. (+1/−1) isn't settled: at a charge of 0, a state that holds its hole may be missing. The charge of +1 may not be stable at all, since the state at a charge of 0 may lie lower. (−1/−2) lies 1.40 eV above the valence-band top and 2.44 eV below the conduction-band bottom: its hole traps itself on a single O (one with 4 Sr and 1 Zn neighbours). That comes from the closed shell's own orbital, counted from the band edge, which avoids the self-interaction that spreads such a carrier. This level moves with that edge, so HSE06's shift is no part of its depth.", "At a charge of −2, its 4 nearest O (at first 1.94 to 2.02 Å away) move about 0.2 Å outwards. At a charge of +1, with one unpaired electron and 81% of the atoms' spin on two O, one O atom nearby moves 2.0 Å, into the empty site, and then has 1 O at 1.39 Å. At a charge of −1 the defect has the trapped hole. 50% of its orbital is on one O, with 17% on another O and 15% on one Zn nearby. The first O's bond to Zn, of 1.93 Å, lengthens by 0.02 Å, and its 4 bonds to Sr, of 2.47 to 2.50 Å, lengthen by between 0.04 and 0.12 Å.", "Formation energy, not settled: 1.34 eV with the Fermi level in mid-gap (2.56 eV at the valence-band top and −2.51 eV at the conduction-band bottom), under the conditions of growth that favour the defect most, with a chemical potential, counted from the element at 0 K, of −2.24 eV for Zn, in equilibrium with O₂ gas at 1000 K and 1 bar and solid SrO from the Materials Project. Under the conditions that favour it least, it costs 2.22 eV more. Where the energy is below zero, the defect would form until it had moved the Fermi level.", "At a charge of −1 the defect can capture an electron from the conduction-band bottom, which frees 2.44 eV. Its luminescence isn't settled, since its levels aren't, so these numbers are only for information. The atoms then move, by 2.1 amu^½ Å in mass-weighted distance, and give 0.76 eV to phonons, so the emission peaks at 1.68 eV. Of that relaxation, 0.29 eV is the correction for the cell's size, mostly for the ions' polarisation beyond it. The motion and its forces are only those within the cell. By the forces that set off that motion, the phonons' mean energy is 51 meV, and so the Huang–Rhys factor is 15. That makes the band 0.47 eV wide at half its height in the cold, and 0.53 eV at 300 K. The two states' parabolas cross 0.93 eV up, which is the classical barrier to capture without light. Any error in HSE06's gap passes into these energies.", "At a charge of 0 at least one starting structure didn't settle, or rearranged the whole cell, and is left out. At a charge of 0 or above, the vacancy's holes can bond the anions around it in many ways. So further starting structures brought those anions together, or moved one towards the empty site. The most promising new structures, if any, were also relaxed in r²SCAN, and count where it finds them clearly lower. A still lower one isn't ruled out.", "These further numbers aren't settled. A state at a charge of +2 isn't counted, since this method can't put a further, loosely held hole on the same footing as the trapped first one. If it is counted, then by r²SCAN's own states, at +2, +1, 0, −1 and −2, without the trapped one, (+2/+1) lies 0.16 eV above the valence-band top, the metastable (0/−1) lies 0.85 eV above the valence-band top and (+1/−2) lies 0.87 eV above the valence-band top. A carrier in a wide orbital is counted from its band edge there, and moves with it from r²SCAN to HSE06. The energy of so spread a hole depends on the cell. At its one k-point, the perfect crystal's highest filled level lies 0.12 eV below the valence-band top.", "The remaining notes are on the crystal's structure and ground state.", "Learned potentials relaxed some other structures of this formula and put them higher, and DFT didn't calculate them, so one may still be lower."], "on_the_method": {"known_error": "This sort of defect wasn't checked systematically, but donors' levels deeper than 0.1 eV were 0.4 eV from measured ones on average, and anion vacancies' 0.6 eV; formation energies were 0.5 eV off for Schottky and Frenkel pairs, nearly all in halides, and a like calculation of neutral oxygen vacancies was 0.8 eV off."}}, "run_times": {"this_property": ["Our DFT code, r²SCAN single point (16 atoms, 40 k-points): 11 s on 4 vCPUs (Intel Xeon 6975P-C).", "Our DFT code, HSE06 single point with band energies (16 atoms, 40 k-points, bands at 3 k-points): 47 s on 16 vCPUs (AMD EPYC 9R45).", "Our DFT code, r²SCAN single point with band energies (16 atoms, 135 k-points, bands at 4 k-points): 17 s on 4 vCPUs (Intel Xeon 6975P-C).", "Our DFT code, r²SCAN DFPT Γ-point phonons, permittivity and Born charges with their ground state (16 atoms, 64 k-points, further k-points of its own for the field's response): 5 s on one H100 GPU.", "pydefect, finite-size charge corrections, 41 runs: 2 to 4 s each on 4 vCPUs, summing to 98 s.", "Its runs, timed or not, include those on the perfect crystal, and any on an element, but not those behind its hull of competing phases."]}}